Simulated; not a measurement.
{"step": "CH3CHC* → CH2CHC* + H*", "face": "hexagonal MoSi₂(10-11)", "about": "Part of a network of reactions for the thermal atomic layer deposition of MoSi2 on itself. The slab was cut from the crystal at rev-vdW-DF2's lattice (a = 4.612, c = 6.600 Å), and is 6.8 Å thick, with its lowest 45% of atoms held and Si outermost. In rev-vdW-DF2 it had the lowest surface energy, by only 0.7%, of 24 endings of 6 low-index faces that aren't polar, each in its smallest cell, at chemical potentials midway between those of the film's equilibria with its two neighbouring solids. In rev-vdW-DF2's tests of this slab with Cl, CO and an adatom, a finer k-mesh than the energies' moved an energy of adsorption by up to 0.02 eV (1.5%), a wider cell (where the site was the same) by 0.02 eV (1.3%), and more held layers by 0.03 eV (2.0%), where the percentages are of those energies' mean size. The solid MoSi2 of a cycle's reactions is the usual form, against which this one's static energy is +0.028 eV an atom in rev-vdW-DF2. The film is taken to be this form of the crystal, though it may grow in another, or be amorphous.", "method": "Plane-wave PAW DFT in our DFT code. rev-vdW-DF2 made the structures and vibrations, from starts that learned potentials proposed, and r²SCAN+rVV10, optB88-vdW and RPBE are single points on those structures. optB88-vdW is close kin to rev-vdW-DF2, so their agreement shows little, and RPBE has no dispersion, so it binds large fragments too weakly. A star marks what is adsorbed. Each fragment is alone in its cell on a clean face, where a film that grows is crowded and rough. Energies are electronic, with no zero-point energy unless they say so. The slab is Mo18Si42, with its lowest 27 atoms held, in a cell of 1.07 nm² by 25 Å, with a dipole correction. Its k-mesh is 2×2 shifted for structures and 3×3 for energies, which are extrapolated from a Gaussian smearing of 0.2 eV. Each energy had a search for lower electronic states. rev-vdW-DF2's also tested for a magnet, and the other methods have spin only where it found one. Wavenumbers are with the slab held still, so by the reduced mass the stretch of a bond to one of its atoms is too low, by up to about half where that atom is much the lighter. Reactants and products are each at their lowest found, and apart, from runs that aren't among those timed here. Atoms count as bonded within 1.22 times the sum of their covalent radii plus 0.1 Å, and hollows of different stacking aren't told apart.", "search": "The learned potential PET-MAD began 18 scans and 40 guesses with the bonds half made, and refined the lowest, which it also tried at 24 other places. Another learned potential climbed from 32 copies of the lowest tops. DFT tried 4 of the lowest paths, and a lower one may exist. Moves between sites and conformers are taken to be faster than the step. One calculator jumped between all these structures, which is the likely cause of any warning on its trajectory's energy.", "known_errors": ["Against 15 barriers of small molecules on Ru, Rh, Ir and NiAl, derived from measurements (three are those of functionals that match molecular beams, one of them RPBE), the mean absolute error was 0.41 eV (46% of the mean size) in rev-vdW-DF2, 0.50 (55%) in r²SCAN+rVV10, 0.35 (39%) in optB88-vdW and 0.16 (18%) in RPBE. On average rev-vdW-DF2 put the 7 from the gas 0.56 eV (77%) too low, the 5 splittings on the surface 0.29 eV (31%) too low and the 3 recombinations 0.28 eV (22%) too high. In rev-vdW-DF2, 29 differences between them of over 0.2 eV (0.87 on average) were 58% off, and 86% had the right sign. So rev-vdW-DF2 missed our pass mark (0.2 eV and 25%, with differences under 50% off and 85% right in sign). RPBE met it. Trends between faces are barely tested. No measured case had a halogen, a precursor or a large ligand, or was on Mo or a silicide.", "A random 162 steps were searched again on PET-MAD alone, about three times as hard and from another seed. In rev-vdW-DF2 its top was over 0.1 eV lower (about 14% of a typical barrier) in 24, and that much higher in 11. Only 10 of the lower ones were converged saddles that lead to the products, and those were at most 0.5 eV lower.", "As a test of the program alone, VASP made r²SCAN+rVV10 single points on the same structures for 1099 steps of smaller fragments without spin. Its barriers differed from our DFT code's by a mean 0.004 eV (0.6% of their mean size), and by at most 0.03."], "outcome": "The top is a saddle that was converged on DFT's forces, with a negative curvature along its mode. DFT relaxations from its two sides gave the structures before and after it. Those could stop at 0.05 eV/Å, so either may be a shelf and no true minimum.", "top_above_the_reactants_eV": {"rev-vdW-DF2": 1.49, "r²SCAN+rVV10": 1.47, "optB88-vdW": 1.45, "RPBE": 1.57, "range": "0.12 eV, 8% of their mean size (0.04 eV without RPBE)"}, "reaction_energy_eV": {"rev-vdW-DF2": 0.12, "r²SCAN+rVV10": 0.01, "optB88-vdW": 0.14, "RPBE": 0.34, "range": "0.33 eV, 216% of their mean size (0.13 eV without RPBE)", "signs": "too near zero to tell"}, "rates": {"about": "By transition-state theory, at kT/h over the highest in free energy of the top and the two sides, with no tunnelling, diffusion or count of equivalent paths. Where two fragments meet, a constant is per site, and is to be multiplied by both coverages. The adsorbate's atoms vibrate harmonically on a rigid slab, with imaginary modes and those under 50 cm⁻¹ raised to that, which understates the entropy of what is loosely bound.", "°C": [200, 300, 400], "forward": {"rev-vdW-DF2_zero_point_change_to_the_top_eV": -0.18, "rev-vdW-DF2_prefactor_over_the_top_at_300_°C_per_s": "4.0e+12", "log10_rate_constant_per_s": {"rev-vdW-DF2": [-1.5, 1.0, 2.8], "r²SCAN+rVV10": [-1.2, 1.3, 3.0], "optB88-vdW": [-1.0, 1.4, 3.1], "RPBE": [-2.3, 0.3, 2.2], "range": [1.3, 1.1, 0.9], "range_without_RPBE": [0.5, 0.4, 0.3]}}, "backward": {"rev-vdW-DF2_zero_point_change_to_the_top_eV": -0.06, "rev-vdW-DF2_prefactor_over_the_top_at_300_°C_per_s": "2.2e+13", "log10_rate_constant_per_s": {"rev-vdW-DF2": [-0.7, 1.8, 3.6], "r²SCAN+rVV10": [-1.7, 1.0, 2.9], "optB88-vdW": [0.0, 2.4, 4.1], "RPBE": [0.7, 3.0, 4.6], "range": [2.4, 2.0, 1.7], "range_without_RPBE": [1.7, 1.4, 1.2]}}}, "in_rev-vdW-DF2": {"apart": {"CH3CHC*": "C to 1 Mo and 2 Si; C to 1 Mo", "CH2CHC*": "C to 1 Mo and 2 Si; C to 1 Mo; C to 1 Si", "H*": "H to 1 Mo and 1 Si"}, "along_the_path": {"before": {"eV_against_the_top_on_the_structures_mesh": -1.47, "parting_C4–H5_Å": 1.1, "bonded": "C to 1 Mo and 2 Si; C to 1 Mo"}, "top": {"eV_against_the_top_on_the_structures_mesh": 0.0, "parting_C4–H5_Å": 1.53, "bonded": "C to 1 Mo and 2 Si; H to 1 Si"}, "after": {"eV_against_the_top_on_the_structures_mesh": -0.84, "parting_C4–H5_Å": 3.38, "bonded": "C to 1 Mo and 2 Si; H to 1 Mo and 1 Si"}}, "at_the_top": {"bonds_to_the_slab_Å": {"C1–Si(s)": [1.89, 1.91], "C1–Mo(s)": [2.23], "H5–Si(s)": [1.63]}, "own_bonds_Å": {"C1–C2": 1.43, "C2–H3": 1.1, "C2–C4": 1.4, "C4–H6": 1.09, "C4–H7": 1.09}, "bader_charge_e": -1.83, "bader_charges_e": {"C1": -1.5, "C2": -0.05, "H3": 0.03, "C4": -0.08, "H5": -0.33, "H6": 0.05, "H7": 0.05}, "work_function_eV": {"clean": 5.07, "with_it": 4.51}, "d_band_centre_of_the_bonded_atoms_when_clean_eV": -0.1, "largest_move_of_a_slab_atom_Å": 1.0, "wavenumbers_cm-1": "910i 148 191 269 325 399 463 558 676 757 861 945 1031 1139 1229 1330 1398 1500 2991 3007 3097", "structure_Å": "C1 0.00 0.00 0.55; C2 -1.04 -0.36 1.46; H3 -1.58 0.47 1.93; C4 -1.46 -1.64 1.83; H5 -2.84 -1.90 1.21; H6 -1.97 -1.74 2.80; H7 -0.91 -2.52 1.50; Mo(s) -1.24 -0.48 -1.24; Si(s) 1.18 -1.08 -0.49; Si(s) 0.07 1.84 0.10; Si(s) -4.17 -2.11 0.30"}}, "notes_on_the_results": {"doubts": ["The top moves an atom of the slab by 1.0 Å, so it doesn't simply lie on the face as that was cut."]}, "run_times": ["a search for a fragment's poses with the learned potential PET-MAD (67 atoms): 397 s on 16 vCPUs (AMD EPYC).", "a search for a step's saddles with the learned potential PET-MAD (67 atoms): 603 s on 16 vCPUs (AMD EPYC).", "rev-vdW-DF2 search for a saddle and its ends in our DFT code, with the learned potential PET-MAD choosing the steps, 2 runs (67 atoms): 587 to 590 s each on 16 vCPUs (Intel Xeon).", "rev-vdW-DF2 relaxation of a slab in our DFT code (60 atoms): 35 s on 16 vCPUs (Intel Xeon).", "rev-vdW-DF2 single point on a slab in our DFT code, with a search for lower electronic states, 3 runs (60 to 67 atoms): 21 to 199 s each on 16 vCPUs (AMD EPYC, Intel Xeon).", "r²SCAN+rVV10 single point on a slab in our DFT code, with a search for lower electronic states, 2 runs (60 to 67 atoms): 94 to 274 s each on 16 vCPUs (Intel Xeon).", "optB88-vdW single point on a slab in our DFT code, with a search for lower electronic states, 2 runs (60 to 67 atoms): 38 to 63 s each on 16 vCPUs (AMD EPYC, Intel Xeon).", "RPBE single point on a slab in our DFT code, with a search for lower electronic states, 2 runs (60 to 67 atoms): 17 to 33 s each on 16 vCPUs (AMD EPYC, Intel Xeon).", "searches for saddles and their ends with a learned potential, and not DFT (67 atoms): 16 s on one shared H100.", "rev-vdW-DF2 force constants of an adsorbate by finite differences in our DFT code, 2 runs (67 atoms): 123 to 222 s each on 16 vCPUs (AMD EPYC)."]}